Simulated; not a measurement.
{"formula": "Mg2Ir2AgZn5", "space_group": "P4/mbm", "property": "electric field gradients and quadrupole couplings", "method": {"name": "r²SCAN", "program": "dft", "known_error": "These runs use's own PAW data, which differ from the ground state's."}, "notes": ["The gradients are for atoms at rest. Vzz is the tensor's principal value of largest size. A coupling is the size of eQVzz/h, for the isotope's tabulated quadrupole moment Q (Stone, IAEA, INDC(NDS)-0833, 2021). A site's number counts its element's sites in the structure's order.", "Spin–orbit coupling is left out, which can move the gradients at and beside Ir. In our tests it moved some heavy elements' by next to nothing, and Bi's in Bi₂Se₃ by over half."], "caution": "Some of these results are doubtful; see the notes after them.", "structure": {"cell": {"a": 8.975, "c": 3.992}, "sites": [["Mg", "4g", 0.1702, 0.6702, 0], ["Ir", "4g", 0.3755, 0.8755, 0], ["Ag", "2a", 0, 0, 0], ["Zn", "2c", 0, 0.5, 0.5], ["Zn", "8j", 0.0736, 0.2034, 0.5]], "relaxed_in": "r²SCAN", "starting_structure": "a calculated one from the Alexandria database"}, "values": {"sites": {"Mg": {"Vzz_1e21_V_per_m2": -4.2, "asymmetry": 0.67, "isotope": "25Mg", "quadrupole_coupling_size_MHz": 20.2, "highest_NQR_line_MHz": 5.65}, "Ir": {"Vzz_1e21_V_per_m2": -10.7, "asymmetry": 0.37, "Vzz_axis": "at right angles to c (towards a neighbouring Mg)", "isotope": "191Ir", "quadrupole_coupling_size_MHz": 211, "highest_NQR_line_MHz": 108}, "Ag": {"Vzz_1e21_V_per_m2": -1.28, "asymmetry": 0.0}, "Zn1": {"Vzz_1e21_V_per_m2": 10.0, "asymmetry": 0.63, "isotope": "67Zn", "quadrupole_coupling_size_MHz": 29.5, "highest_NQR_line_MHz": 8.31}, "Zn2": {"Vzz_1e21_V_per_m2": 7.73, "asymmetry": 0.62, "isotope": "67Zn", "quadrupole_coupling_size_MHz": 22.8, "highest_NQR_line_MHz": 6.42}}}, "ground_state": {"method": "r²SCAN", "program": "dft", "energy_above_hull_meV_per_atom": 90, "magnetic_order": "none"}, "notes_on_the_results": {"notes": ["By Löwdin's projections in the DFT code, Ir's d orbitals hold 8.75 electrons, and dxy + dx²−y² − (dxz + dyz)/2 − dz² is −0.02, with z along the axis of Vzz. These counts move charge from anions to cations, so they compare only between sites with like neighbours, and to about 0.03 electron. A positive imbalance makes Vzz more positive, but uneven p orbitals, which aren't counted, often outweigh it.", "The gradient at Ir is less sure than the known error says.", "At Mg, Ag, Zn1 and Zn2, a coarser mesh of k-points may change the gradient by up to a quarter, or by 0.04 × 10²¹ V/m² where it is small."]}, "run_times": {"this_property": ["r²SCAN single point with electric field gradients (20 atoms, 550 k-points): 56 s on 4 vCPUs (Intel Xeon).", "r²SCAN single point with electric field gradients on a coarser k-mesh as a check (20 atoms, 256 k-points): 92 s on 4 vCPUs (Intel Xeon).", "r²SCAN single point (20 atoms, 256 k-points): 33 s on 16 vCPUs (Intel Xeon).", "Together these used 19 vCPU-minutes."]}}